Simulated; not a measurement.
{"material": "Cu(111) on Sb₂O₃(100) (valentinite structure)", "family": "metal films on oxides and halides", "design": {"metal": "Cu(111)", "substrate": "Sb2O3(100)"}, "interface": "Cu(111) on Sb₂O₃(100) (valentinite structure)", "metal_structure": "fcc", "model": "A clean film on a clean face, at 0 K. It is strained to a common cell with at least six of its atoms to a layer, and never to a smaller one or a multiple of that, even where the two lattices match, so it usually meets the face at many different sites. The work of adhesion is the work to part them, or twice the metal's surface energy if that is less. The contact angle follows from it by the Young–Dupré equation.", "method": "r²SCAN+rVV10 with PAW at 450 eV, in the DFT code. The learned potential PET-MAD searched for the face's reconstruction and the film's placing, and DFT relaxed the lowest that it found, with the ceramic's lower half held and the film's outer layers rigid. There is no dipole correction. Each material's crystal and surface energy, and an insulator's band edges, were calculated once beforehand, and aren't among this design's timed runs.", "check_against_measurements": {"summary": "The work of adhesion was compared with published wetting, mostly read at second hand (Harding 1970, Ogino 1973, Li 1992, Gladkikh 2015, and others). Nearly all is of liquid drops, whose works were divided by 0.78, the median ratio of the liquids' measured tensions to the calculated surface energies. On 46 pairs, changes were 0.73 J/m² off, against 0.84 for predicting none, but changes of substrate alone were no better than predicting none, and Fe, Co and Ni on silica came out about 1 J/m² too low. So the least change is supported only for a change of metal. A single contact angle, fitted to all pairs, does better, at 0.60. Pairs that reacted in the laboratory were left out, though some are allowed here, such as Ti on MgO. The angle was not scored, and the height and the barrier are unchecked. Three pairs that were found later, on Y₂O₃ and BaTiO₃, were missed by 0.4 to 0.6 J/m², and leave those figures nearly as they are. Only 16 of the listed crystals were compared, so the rest are unchecked, as are films of Sb, Bi and compounds.", "properties": {"work of adhesion": {"bar": "missed, with an error in a change of 0.73 J/m² where at most 0.45 was allowed, and 73% of signs right where 80% were needed", "least_change_taken_as_resolved": "0.8 J/m²"}}, "failed": {"a work of adhesion's change between two substrates": "an error in a change of 0.68 J/m², against a bar of 0.45 and 0.60 for predicting no change"}}, "work_of_adhesion_J_per_m2": 0.51, "work_to_part_J_per_m2": 0.51, "work_to_part_before_sides_relax_J_per_m2": 0.53, "work_to_part_by_PET_MAD_J_per_m2": 0.28, "given_back_as_sides_relax_J_per_m2": {"film": 0.01, "ceramic": 0.01}, "contact_angle_degrees": 137, "metal_surface_energy_J_per_m2": 1.85, "ceramic_surface_energy_mean_of_both_faces_J_per_m2": 0.27, "first_layer_above_highest_ceramic_atom_angstrom": 2.32, "first_layer_to_nearest_ceramic_atom": {"Cu–Sb": {"least_angstrom": 2.5, "mean_angstrom": 3.54, "film_atoms": 24, "film_atoms_near_the_least": 6, "near_means_within_angstrom": 0.35}, "Cu–O": {"least_angstrom": 2.66, "mean_angstrom": 3.64, "film_atoms": 24, "film_atoms_near_the_least": 2, "near_means_within_angstrom": 0.35}}, "in_the_top_angstrom_of_a_cell_of_the_bare_face": "2 Sb and 4 O", "area_angstrom2": 133.3, "film_principal_strains": [0.0328, -0.0206], "angle_as_laid_between_film_shortest_in_plane_bond_and_face_shortest_repeat_degrees": 24.7, "k_mesh": [3, 2, 1], "electron_barrier_with_HSE06_edges_eV": 1.2, "ceramic_HSE06_gap_on_its_mesh_eV": 2.91, "barrier_range_over_the_middle_atoms_eV": 0.45, "barrier_definition": "The bulk's HSE06 conduction edge, lined up on the electrostatic potential at the slab's middle atoms, less the slab's r²SCAN+rVV10 Fermi level. The range is the span of those atoms' line-ups. That span is between single sites of a thin, relaxed slab, and isn't the mean's error. In 173 test designs the innermost atoms alone moved the mean by at most about 0.25 eV.", "bulk_HSE06_and_r2SCAN_edges_seconds_on_16_CPUs": 100, "crystals": ["Sb₂O₃ is indexed in Pccn, with a = 4.893 Å, b = 12.367 Å, c = 5.390 Å, as DFT relaxed it. It started from the Crystallography Open Database's entry 9007587, which PET-MAD relaxed first."], "structure_relaxed_by_PET_MAD": {"cell_angstrom": [[0.0, -10.779, 0.0], [12.367, -5.39, 0.0], [0.0, 0.0, 28.664]], "elements": ["Sb", "Sb", "Sb", "Sb", "O", "O", "O", "O", "O", "O", "O", "O", "O", "O", "O", "O", "Sb", "Sb", "Sb", "Sb", "Sb", "Sb", "Sb", "Sb", "O", "O", "O", "O", "O", "O", "O", "O", "O", "O", "O", "O", "Sb", "Sb", "Sb", "Sb", "Sb", "Sb", "Sb", "Sb", "O", "O", "O", "O", "O", "O", "O", "O", "O", "O", "O", "O", "Sb", "Sb", "Sb", "Sb", "Sb", "Sb", "Sb", "Sb", "O", "O", "O", "O", "O", "O", "O", "O", "O", "O", "O", "O", "Sb", "Sb", "Sb", "Sb", "Cu", "Cu", "Cu", "Cu", "Cu", "Cu", "Cu", "Cu", "Cu", "Cu", "Cu", "Cu", "Cu", "Cu", "Cu", "Cu", "Cu", "Cu", "Cu", "Cu", "Cu", "Cu", "Cu", "Cu", "Cu", "Cu", "Cu", "Cu", "Cu", "Cu", "Cu", "Cu", "Cu", "Cu", "Cu", "Cu", "Cu", "Cu", "Cu", "Cu", "Cu", "Cu", "Cu", "Cu", "Cu", "Cu", "Cu", "Cu", "Cu", "Cu", "Cu", "Cu", "Cu", "Cu", "Cu", "Cu", "Cu", "Cu", "Cu", "Cu", "Cu", "Cu", "Cu", "Cu", "Cu", "Cu", "Cu", "Cu", "Cu", "Cu", "Cu", "Cu", "Cu", "Cu", "Cu", "Cu", "Cu", "Cu", "Cu", "Cu", "Cu", "Cu", "Cu", "Cu", "Cu", "Cu", "Cu", "Cu", "Cu", "Cu", "Cu", "Cu", "Cu", "Cu", "Cu", "Cu"], "positions_angstrom": [[1.617, -9.803, 5.501], [1.617, -4.413, 5.501], [4.561, -7.107, 5.5], [4.561, -12.497, 5.5], [0.673, -6.086, 6.047], [0.673, -0.696, 6.047], [5.505, -8.781, 6.046], [5.505, -3.391, 6.046], [3.236, -10.612, 6.309], [3.236, -5.222, 6.309], [2.942, -7.917, 6.309], [2.942, -2.528, 6.309], [5.448, -6.195, 7.04], [5.448, -11.584, 7.04], [0.732, -8.891, 7.042], [0.732, -3.501, 7.042], [4.716, -9.78, 7.525], [4.716, -4.391, 7.525], [1.462, -7.085, 7.527], [1.462, -1.696, 7.527], [7.758, -6.367, 7.855], [7.758, -11.757, 7.855], [10.789, -9.063, 7.853], [10.789, -14.452, 7.853], [6.896, -9.985, 8.401], [6.896, -4.596, 8.401], [11.65, -7.29, 8.399], [11.65, -12.68, 8.399], [9.26, -5.492, 8.916], [9.26, -10.881, 8.916], [9.285, -8.186, 8.913], [9.285, -13.576, 8.913], [11.642, -9.993, 9.392], [11.642, -15.382, 9.392], [6.905, -7.298, 9.393], [6.905, -12.688, 9.393], [10.791, -6.353, 9.948], [10.791, -11.743, 9.948], [7.759, -9.048, 9.948], [7.759, -3.658, 9.948], [1.603, -9.815, 10.365], [1.627, -4.424, 10.387], [4.578, -7.101, 10.396], [4.572, -12.52, 10.388], [0.735, -6.158, 10.943], [0.729, -0.772, 10.942], [5.452, -8.845, 10.949], [5.458, -3.468, 10.98], [3.12, -10.686, 11.401], [3.119, -5.293, 11.447], [3.058, -7.996, 11.402], [3.065, -2.601, 11.43], [5.424, -6.207, 11.998], [5.447, -11.564, 11.946], [0.734, -8.886, 11.939], [0.749, -3.495, 11.952], [4.577, -9.766, 12.489], [4.606, -4.39, 12.54], [1.585, -7.085, 12.497], [1.582, -1.685, 12.504], [7.589, -6.416, 12.74], [7.57, -11.757, 12.67], [10.986, -9.087, 12.675], [10.968, -14.468, 12.696], [6.867, -9.959, 13.262], [6.863, -4.608, 13.271], [11.697, -7.286, 13.242], [11.686, -12.66, 13.242], [9.147, -5.475, 13.804], [9.106, -10.891, 13.867], [9.443, -8.188, 13.82], [9.473, -13.571, 13.925], [11.665, -10.08, 14.236], [11.678, -15.478, 14.237], [6.951, -7.368, 14.362], [6.882, -12.795, 14.199], [10.685, -6.377, 14.701], [10.686, -11.769, 14.72], [7.921, -9.108, 14.722], [7.876, -3.676, 14.715], [14.832, -17.186, 17.002], [16.358, -19.216, 16.992], [18.894, -18.976, 17.036], [15.346, -21.454, 17.031], [17.871, -21.23, 17.02], [20.48, -20.992, 17.014], [23.101, -20.748, 17.066], [16.866, -23.48, 17.03], [19.427, -23.235, 16.933], [22.062, -23.028, 17.047], [12.29, -17.429, 17.015], [15.857, -25.724, 16.996], [18.395, -25.512, 17.028], [21.009, -25.292, 17.113], [23.627, -25.079, 17.01], [13.825, -19.426, 17.03], [17.367, -27.745, 17.034], [19.939, -27.534, 17.042], [22.559, -27.305, 17.138], [12.828, -21.667, 17.034], [21.519, -29.529, 17.094], [24.142, -29.29, 16.991], [14.334, -23.699, 17.011], [13.306, -25.937, 17.016], [13.49, -16.62, 19.052], [15.041, -18.639, 19.061], [17.6, -18.421, 19.063], [14.013, -20.883, 19.074], [16.579, -20.663, 19.064], [19.151, -20.452, 19.068], [21.732, -20.246, 19.072], [15.553, -22.908, 19.07], [18.136, -22.694, 19.037], [20.692, -22.481, 19.009], [23.291, -22.244, 19.089], [14.528, -25.154, 19.057], [17.09, -24.93, 19.061], [19.655, -24.702, 19.075], [22.263, -24.496, 19.058], [12.46, -18.871, 19.055], [16.057, -27.173, 19.062], [18.635, -26.953, 19.065], [21.206, -26.748, 19.094], [23.812, -26.512, 19.082], [20.177, -28.989, 19.075], [22.782, -28.78, 19.104], [12.98, -23.136, 19.052], [24.325, -30.77, 19.056], [12.153, -16.074, 21.109], [13.698, -18.095, 21.109], [16.275, -17.871, 21.109], [12.668, -20.341, 21.109], [15.244, -20.116, 21.109], [17.821, -19.892, 21.109], [20.397, -19.667, 21.109], [14.214, -22.362, 21.109], [16.79, -22.138, 21.109], [19.366, -21.913, 21.109], [21.943, -21.688, 21.109], [13.183, -24.608, 21.109], [15.76, -24.383, 21.109], [18.336, -24.159, 21.109], [20.912, -23.934, 21.109], [23.489, -23.709, 21.109], [14.729, -26.629, 21.109], [17.305, -26.404, 21.109], [19.882, -26.18, 21.109], [22.458, -25.955, 21.109], [18.851, -28.425, 21.109], [21.428, -28.201, 21.109], [24.004, -27.976, 21.109], [22.973, -30.222, 21.109], [14.901, -17.272, 23.164], [16.447, -19.293, 23.164], [19.023, -19.068, 23.164], [15.416, -21.539, 23.164], [17.992, -21.314, 23.164], [20.569, -21.09, 23.164], [23.145, -20.865, 23.164], [16.962, -23.56, 23.164], [19.538, -23.335, 23.164], [22.115, -23.111, 23.164], [12.324, -17.496, 23.164], [15.931, -25.805, 23.164], [18.508, -25.581, 23.164], [21.084, -25.356, 23.164], [23.66, -25.132, 23.164], [13.87, -19.518, 23.164], [17.477, -27.826, 23.164], [20.054, -27.602, 23.164], [22.63, -27.377, 23.164], [12.84, -21.763, 23.164], [21.599, -29.623, 23.164], [24.176, -29.398, 23.164], [14.386, -23.784, 23.164], [13.355, -26.03, 23.164]]}, "structure_relaxed_by_DFT": {"cell_angstrom": [[0.0, -10.779, 0.0], [12.367, -5.39, 0.0], [0.0, 0.0, 28.664]], "elements": ["Sb", "Sb", "Sb", "Sb", "O", "O", "O", "O", "O", "O", "O", "O", "O", "O", "O", "O", "Sb", "Sb", "Sb", "Sb", "Sb", "Sb", "Sb", "Sb", "O", "O", "O", "O", "O", "O", "O", "O", "O", "O", "O", "O", "Sb", "Sb", "Sb", "Sb", "Sb", "Sb", "Sb", "Sb", "O", "O", "O", "O", "O", "O", "O", "O", "O", "O", "O", "O", "Sb", "Sb", "Sb", "Sb", "Sb", "Sb", "Sb", "Sb", "O", "O", "O", "O", "O", "O", "O", "O", "O", "O", "O", "O", "Sb", "Sb", "Sb", "Sb", "Cu", "Cu", "Cu", "Cu", "Cu", "Cu", "Cu", "Cu", "Cu", "Cu", "Cu", "Cu", "Cu", "Cu", "Cu", "Cu", "Cu", "Cu", "Cu", "Cu", "Cu", "Cu", "Cu", "Cu", "Cu", "Cu", "Cu", "Cu", "Cu", "Cu", "Cu", "Cu", "Cu", "Cu", "Cu", "Cu", "Cu", "Cu", "Cu", "Cu", "Cu", "Cu", "Cu", "Cu", "Cu", "Cu", "Cu", "Cu", "Cu", "Cu", "Cu", "Cu", "Cu", "Cu", "Cu", "Cu", "Cu", "Cu", "Cu", "Cu", "Cu", "Cu", "Cu", "Cu", "Cu", "Cu", "Cu", "Cu", "Cu", "Cu", "Cu", "Cu", "Cu", "Cu", "Cu", "Cu", "Cu", "Cu", "Cu", "Cu", "Cu", "Cu", "Cu", "Cu", "Cu", "Cu", "Cu", "Cu", "Cu", "Cu", "Cu", "Cu", "Cu", "Cu", "Cu", "Cu"], "positions_angstrom": [[1.617, -9.803, 5.501], [1.617, -4.413, 5.501], [4.561, -7.107, 5.5], [4.561, -12.497, 5.5], [0.673, -6.086, 6.047], [0.673, -0.696, 6.047], [5.505, -8.781, 6.046], [5.505, -3.391, 6.046], [3.236, -10.612, 6.309], [3.236, -5.222, 6.309], [2.942, -7.917, 6.309], [2.942, -2.528, 6.309], [5.448, -6.195, 7.04], [5.448, -11.584, 7.04], [0.732, -8.891, 7.042], [0.732, -3.501, 7.042], [4.716, -9.78, 7.525], [4.716, -4.391, 7.525], [1.462, -7.085, 7.527], [1.462, -1.696, 7.527], [7.758, -6.367, 7.855], [7.758, -11.757, 7.855], [10.789, -9.063, 7.853], [10.789, -14.452, 7.853], [6.896, -9.985, 8.401], [6.896, -4.596, 8.401], [11.65, -7.29, 8.399], [11.65, -12.68, 8.399], [9.26, -5.492, 8.916], [9.26, -10.881, 8.916], [9.285, -8.186, 8.913], [9.285, -13.576, 8.913], [11.642, -9.993, 9.392], [11.642, -15.382, 9.392], [6.905, -7.298, 9.393], [6.905, -12.688, 9.393], [10.791, -6.353, 9.948], [10.791, -11.743, 9.948], [7.759, -9.048, 9.948], [7.759, -3.658, 9.948], [1.622, -9.812, 10.401], [1.648, -4.427, 10.406], [4.562, -7.113, 10.415], [4.56, -12.516, 10.402], [0.746, -6.157, 10.962], [0.736, -0.766, 10.957], [5.447, -8.854, 10.958], [5.456, -3.466, 10.969], [3.133, -10.679, 11.426], [3.144, -5.288, 11.446], [3.058, -7.988, 11.444], [3.049, -2.594, 11.424], [5.444, -6.209, 11.976], [5.445, -11.579, 11.95], [0.739, -8.89, 11.952], [0.752, -3.498, 11.946], [4.61, -9.777, 12.512], [4.646, -4.406, 12.532], [1.56, -7.091, 12.524], [1.564, -1.696, 12.516], [7.618, -6.433, 12.713], [7.575, -11.793, 12.646], [10.982, -9.101, 12.632], [10.962, -14.496, 12.683], [6.893, -9.983, 13.227], [6.906, -4.618, 13.238], [11.677, -7.294, 13.208], [11.667, -12.68, 13.221], [9.178, -5.524, 13.761], [9.132, -10.924, 13.786], [9.425, -8.226, 13.741], [9.452, -13.606, 13.856], [11.678, -10.093, 14.175], [11.693, -15.497, 14.208], [6.939, -7.406, 14.294], [6.878, -12.813, 14.171], [10.705, -6.386, 14.697], [10.696, -11.757, 14.694], [7.93, -9.116, 14.687], [7.875, -3.677, 14.71], [14.811, -17.176, 17.008], [16.339, -19.196, 17.017], [18.881, -18.968, 17.043], [15.331, -21.445, 17.016], [17.862, -21.215, 17.022], [20.46, -20.981, 17.016], [23.073, -20.739, 17.064], [16.854, -23.47, 17.014], [19.418, -23.219, 16.932], [22.04, -23.007, 17.041], [12.262, -17.414, 17.013], [15.837, -25.713, 17.008], [18.384, -25.492, 17.026], [20.994, -25.273, 17.088], [23.591, -25.059, 17.022], [13.799, -19.419, 17.02], [17.36, -27.729, 17.021], [19.937, -27.52, 17.042], [22.534, -27.296, 17.11], [12.799, -21.664, 17.026], [21.501, -29.529, 17.078], [24.116, -29.281, 17.002], [14.308, -23.692, 17.01], [13.281, -25.933, 17.0], [13.474, -16.617, 19.044], [15.027, -18.638, 19.058], [17.593, -18.416, 19.058], [14.004, -20.883, 19.055], [16.568, -20.662, 19.059], [19.14, -20.447, 19.068], [21.72, -20.238, 19.066], [15.545, -22.907, 19.054], [18.124, -22.692, 19.028], [20.684, -22.472, 19.015], [23.284, -22.243, 19.083], [14.518, -25.153, 19.049], [17.082, -24.928, 19.053], [19.647, -24.704, 19.066], [22.246, -24.488, 19.054], [12.449, -18.868, 19.049], [16.048, -27.174, 19.055], [18.626, -26.948, 19.055], [21.201, -26.74, 19.082], [23.801, -26.515, 19.066], [20.17, -28.985, 19.065], [22.77, -28.773, 19.091], [12.968, -23.132, 19.05], [24.316, -30.768, 19.046], [12.152, -16.077, 21.091], [13.698, -18.098, 21.091], [16.274, -17.873, 21.091], [12.668, -20.344, 21.091], [15.244, -20.119, 21.091], [17.82, -19.894, 21.091], [20.397, -19.67, 21.091], [14.213, -22.365, 21.091], [16.79, -22.14, 21.091], [19.366, -21.916, 21.091], [21.943, -21.691, 21.091], [13.183, -24.61, 21.091], [15.759, -24.386, 21.091], [18.336, -24.161, 21.091], [20.912, -23.937, 21.091], [23.488, -23.712, 21.091], [14.729, -26.631, 21.091], [17.305, -26.407, 21.091], [19.882, -26.182, 21.091], [22.458, -25.958, 21.091], [18.851, -28.428, 21.091], [21.427, -28.203, 21.091], [24.004, -27.979, 21.091], [22.973, -30.224, 21.091], [14.9, -17.274, 23.147], [16.446, -19.296, 23.147], [19.023, -19.071, 23.147], [15.416, -21.541, 23.147], [17.992, -21.317, 23.147], [20.568, -21.092, 23.147], [23.145, -20.868, 23.147], [16.962, -23.562, 23.147], [19.538, -23.338, 23.147], [22.114, -23.113, 23.147], [12.324, -17.499, 23.147], [15.931, -25.808, 23.147], [18.507, -25.583, 23.147], [21.084, -25.359, 23.147], [23.66, -25.134, 23.147], [13.87, -19.52, 23.147], [17.477, -27.829, 23.147], [20.053, -27.604, 23.147], [22.63, -27.38, 23.147], [12.839, -21.766, 23.147], [21.599, -29.626, 23.147], [24.175, -29.401, 23.147], [14.385, -23.787, 23.147], [13.355, -26.032, 23.147]]}, "run_times": ["search of a film's placings with PET-MAD (176 atoms): 116 s on 16 vCPUs (AMD EPYC).", "r²SCAN+rVV10 relaxation of a slab, 5 runs (80 to 176 atoms): 64 to 759 s each on 16 vCPUs (AMD EPYC).", "r²SCAN+rVV10 levels of a slab (176 atoms): 323 s on 16 vCPUs (Intel Xeon)."]}